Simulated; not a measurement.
{"formula": "CaAl2C2", "space_group": "P-3m1", "property": "vacancy", "of": {"defect": "Ca vacancy", "charge": 0}, "method": {"name": "r²SCAN supercell, relaxed in a fixed cell", "program": "dft", "known_error": "In 25 pure metals the vacancy's energy was 0.3 eV from the measured one on average and up to 1.1 eV off, and five vacancies other than O's in compounds with a gap were 0.2 to 1.1 eV too low; no alloy or metallic compound was checked, and of magnetic compounds only two oxides, whose O vacancies were 0.3 and 0.9 eV too high."}, "notes": ["It is in a supercell of 90 atoms that repeats every 10.4 Å.", "In the compound the chemical potential of Ca is at most its element's, and wherever it is lower, the vacancy costs less by as much.", "This functional tends to spread holes that may really be localised, with a distortion and a deep level, and no starting structure was made to localise a single one.", "Only the neutral defect was calculated, though in a crystal with a gap a charged one may cost less.", "The remaining notes are on the crystal's structure and ground state.", "The gap in r²SCAN is typically 20 to 30% too narrow, by our tests."], "caution": "Some of these results are doubtful; see the notes after them.", "values": {"formation_energy_with_its_atom_put_in_its_element_eV": 4.19, "the_same_with_no_atom_moved_eV": 5.23, "element_as": "fcc Ca (space group Fm-3m)", "change_of_net_moment_muB": 0.0}, "structure": {"cell": {"a": 3.461, "c": 6.248}, "sites": [["Ca", "1a", 0, 0, 0], ["Al", "2d", "1/3", "2/3", 0.3651], ["C", "2d", "1/3", "2/3", 0.7108]], "relaxed_in": "r²SCAN", "starting_structure": "a calculated one from the Open Quantum Materials Database"}, "ground_state": {"method": "r²SCAN", "program": "dft", "energy_above_hull_meV_per_atom": 0, "magnetic_order": "none"}, "notes_on_the_results": {"notes": ["Relaxing moves the nearest atoms: 6 C by 0.08 Å outwards; 6 Al by 0.09 Å inwards.", "The crystal's gap in r²SCAN is 1.12 eV, and the vacancy leaves 2.0 holes in the valence band or near it. Electrons or holes crowd the band of so small a cell, and an estimate of that, 0.23 eV, has been taken off the energy. Even so, the vacancy's energy can lie 0.5 eV from a lone one's.", "A learned potential (PET-OMat) gave DFT its first guess, and found no other low minimum by pushing the atoms around this vacancy."]}, "run_times": {"this_property": ["The learned potential PET-OMat, relaxations of a supercell with a vacancy (89 atoms, 1 defect position): 50 s on 16 vCPUs (AMD EPYC).", "r²SCAN relaxation in a fixed cell, 2 runs (9 k-points, 4 steps): 13 s (89 atoms) and 15 s (90 atoms) on 16 vCPUs (AMD EPYC).", "r²SCAN single point, 4 runs (89 atoms): from 12 s (9 k-points) to 19 s (9 k-points, spin-polarised) on 16 vCPUs (AMD EPYC), summing to 61 s.", "r²SCAN single point, 2 runs (5 atoms): 6 s (162 k-points) and 8 s (324 k-points) on 4 vCPUs (AMD EPYC).", "Together these used 38 vCPU-minutes.", "Its runs, timed or not, include those on the perfect crystal, but not any shared ones behind its element's energy."]}}